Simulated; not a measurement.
{"formula": "KTlCdF6", "space_group": "P312", "property": "band gap", "method": {"name": "HSE06, without phonons or spin–orbit coupling, but for the values that name the coupling", "program": "dft"}, "notes": ["HSE06's band edges were sought on its k-mesh, at points where the ground state's bands lie at or near their edges, and where its own levels pointed to a narrower gap. So a place that symmetry doesn't fix is usually taken from those bands, and is only rough.", "The change that spin–orbit coupling makes to the gap is from HSE06 made self-consistent with it.", "Coordinates of k are in the reciprocal axes of the conventional cell."], "values": {"band_gap_eV": 5.13, "gap_type": "indirect", "valence_top_at": "near k = (0.34, 0.32, 0.1)", "conduction_bottom_at": "Γ", "least_direct_gap_eV": 5.31, "least_direct_gap_at": "Γ", "band_gap_with_spin_orbit_eV": 5.11, "least_direct_gap_with_spin_orbit_eV": 5.29}, "structure": {"cell": {"a": 5.935, "c": 5.388}, "sites": [["K", "1a", 0, 0, 0], ["Tl", "1d", "1/3", "2/3", 0.5], ["Cd", "1f", "2/3", "1/3", 0.5], ["F", "6l", 0.0075, 0.3709, 0.7133]], "relaxed_in": "r²SCAN", "starting_structure": "a calculated one from the Alexandria database"}, "ground_state": {"method": "r²SCAN", "program": "dft", "energy_above_hull_meV_per_atom": 53, "band_gap_eV": 3.79, "band_gap_with_spin_orbit_eV": 3.78, "magnetic_order": "none"}, "notes_on_the_results": {"on_the_method": {"known_error": "In our tests on ten ionic halides to which it gave 4 to 6 eV, HSE06 was 1.1 to 2.6 eV narrower than the measured band gap."}}, "run_times": {"this_property": ["HSE06 single point with band energies, 2 runs (9 atoms): 14 s (3×3×3 k-mesh, bands at 1 k-point) and 34 s (4×4×4 k-mesh, bands at 2 k-points) on 16 vCPUs (Intel Xeon).", "HSE06+SOC single point with band energies (9 atoms, 3×3×3 k-mesh, bands at 1 k-point): 87 s on 16 vCPUs (Intel Xeon).", "Together these used 36 vCPU-minutes."]}}